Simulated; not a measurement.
{"film": "amorphous In–Ga–Zn oxide (In:Ga:Zn = 3:1:2)", "defect": "one added O", "series": "Added O atoms in amorphous In–Ga–Zn oxide (In:Ga:Zn = 3:1:2), from site to site", "method": "Plane-wave PAW DFT in our DFT code, at the one k-point (¼, ¼, ¼) and at the film's own fixed lattice. r²SCAN found the structures, with the middle of a smooth cutoff at 330 eV in the searches and then at 540 eV. HSE06, DD-PBE0 and HISS are single points at those structures, at 510 eV. DD-PBE0 has 1/ε∞ = 0.26 of exact exchange, by the film's calculated ε∞, and HISS is a double range-separated hybrid. An even number of electrons was relaxed without spin, and then tested for a lower magnetic state in r²SCAN, but in the hybrids only at a peroxide's saddles with a narrow gap. \"HSE06, relaxed\" is no single point, but has each structure converged again in HSE06. At each charge DFT relaxed starting structures about the site. Where a first round of those gave a form of the wanted sort, with an even number of electrons, a learned potential proposed more. The lowest form of that sort was taken, which needn't be the lowest in the cell. Where hops were searched, it then settled, step by step, into any lower minimum that it reaches with its charge kept, either over less than 0.2 eV or, if that minimum is no hop away, by a way no higher than its lowest hop. The film wasn't annealed about it. At −2 the added O is an oxide ion like the rest, and is taken to be the one that is left over when all O are matched to the perfect film's sites by the least movement. At 0 two O are bonded, as a peroxide. The first starts lay within about 3.5 Å of the chosen O, and were followed wherever they relaxed to. The charge −1, which has one hole within 4.2 Å of the added O, was searched from their forms. A single hole counts as trapped if two atoms have at least 0.45 of its spin in r²SCAN, by Hirshfeld's moments. r²SCAN tends to spread a hole, and to distort the film too little about it. It may find none where a hybrid would, and the hybrids' single points may bind one too weakly. That, or a missed form, would make the correlation energy U too low. So a hole was also relaxed in HSE06 directly, with the metals pushed back from one O near the defect, and the spin set there. It began from r²SCAN's lowest minimum, or from the form with no hole, and r²SCAN's starts may include its result. In \"HSE06, relaxed\", levels and comparisons between sites take the lower of the two forms, unless that hole went over 4.2 Å away. Where it's over 0.1 eV the lower, those comparisons leave out the other methods' values that involve this charge, as a film's means always do. They leave out those values in every method where HSE06's hole didn't stay at the defect, and r²SCAN's lies over 0.2 eV above one that spread or went elsewhere. A formation energy has the Fermi level at the same method's conduction edge, counts O from ½O₂ at rest, and has Kumagai and Oba's correction for a charge's images. A level (q/q′) is the Fermi level at which those charges' lowest forms tie. Unless they say otherwise, levels are counted from the same method's conduction edge in the perfect cell, with its atoms at rest, so a positive one is in the band. The valence edge is that cell's highest filled level, and a level under it means that the holes would rather be in the band. Two charges' forms may lie at different places, and what is calculated from both then includes the energy of that move. The edges are from a 2×2×2 mesh through Γ. Electrons that spread over more than a quarter of the atoms are the band's, and give no value. Atoms' charges and spins, lengths and harmonic wavenumbers are r²SCAN's, the last with all but the defect's own atoms held. A free energy adds the ideal gases, those atoms' modes and an O₂'s spin states, less the chosen O's three modes for each O of the film that those atoms include or replace, and no other change in the film's vibrations or edges. To see whether the glass itself had relaxed, each of r²SCAN's forms was undone and relaxed, which can miss a gain. A form one hop away wasn't, and may include one. It's the end of a hop that was recorded, and others may end lower. In, Ga and Zn count as bonded to O, F or N within 2.65, 2.35 and 2.5 Å, and to Cl within 0.35 more. Two anions are bonded within 2.1 Å, or 2.3 with Cl. A metal's count of O leaves out an added O₂. Its bond to O is broken or made if it passes that length by 0.15 Å on both sides. Coordinates are in Å from the middle of the defect's anions, or from the O that has most of a lone hole, as are a form's distances to the chosen site and to other forms. The film's change leaves out any atom that is added or taken out, with its bonds.", "film's_making": "The film is modelled by 7 cubic, periodic and stoichiometric cells of 168 atoms, with no surface and no hydrogen of their own. A learned potential cooled each from a melt, at 10 K/ps from 1,900 to 700 K, at no pressure. 1 more of this film's cells was dropped for beginning to crystallise. r²SCAN relaxed the cells to zero pressure, though a cube keeps a shear stress of about 1 GPa, and aged them: it put a vacancy (neutral, and +2) or a proton at each O, or a hydride beside each metal atom, relaxed, undid that and relaxed again, and kept any form that was over 0.04 eV lower with no O–O or metal–metal bond. A wider search can still find lower ones. A sputtered or ALD film isn't made so, and its structure may differ.", "known_errors": "At 30 sites of ten such defects in three compositions, r²SCAN's search was repeated with up to twice the starts and other random shakes. Of their 55 forms, 51 kept their energy within 0.05 eV. The other four differed by 0.3 to 0.5 eV (20 to 35% of r²SCAN's mean gap), two each way, so a search can miss a lower form. In cells four times as large, relaxed again in r²SCAN at the lower cutoff and with no new search, 55 formation energies moved by 0.13 eV, and 39 levels by 0.12 (root mean squares; both about 9% of that gap). Those of charged added O, of two holes and of two trapped electrons moved by up to 0.5. At the same structures, 16 r²SCAN levels differed in VASP by 0.04 eV, and 47 formation energies by 0.08 (root mean squares; 3 and 6% of that gap). From each method's conduction edge, 27 two-electron levels of added O, and of N, F or Cl in an O's place, lay on average 0.60 eV higher in r²SCAN than in the RPA with G₀W₀'s edge, and 0.42 higher in HSE06 (20 and 14% of G₀W₀'s gap). DD-PBE0's and HISS's differed from the RPA's by 2 and 4% of it (root mean squares).", "lab_check": "No energy or level of this defect in an amorphous film was compared with a measurement, so those and their trends with composition are unchecked. We found no sound measured energy of a peroxide of In, Ga or Zn. In crystals, the enthalpies of making Li₂O₂, SrO₂ and BaO₂ from their metals' oxides and O₂ were compared with measured ones, at 298 K and with r²SCAN's harmonic modes. HSE06's were too high by 0.29 eV for each added O (a root mean square; 49% of their size), which misses our bar of 0.2 eV, DD-PBE0's by 49%, HISS's by 41% and r²SCAN's by 27%. HSE06's changes between metals were off by 17% of the measured changes, within our bar of 50%. HSE06's gap of amorphous InGaZnO₄ is 21% under measured ones, and DD-PBE0's and HISS's are 8 to 9% over.", "cell": {"atoms": "In36 Ga12 Zn24 O96", "side_Å": 12.89, "film's_density_g/cm³": 6.19}, "site": "cell 7, site 103, an O that was chosen at random, apart from its cell's others", "cell's_gap_eV": {"r²SCAN": 1.17, "HSE06": 2.23, "DD-PBE0": 3.02, "HISS": 3.18, "HSE06, relaxed": 2.19}, "calculated_static_permittivity_in_the_correction": 13.9, "charges": [{"charge": "0", "starting_structures": "48", "it_is": "a peroxide ion", "bonds": ["O–O at 1.502 Å"], "its_anions": [{"atom": "O", "its_metals_(and_how_many_O_each_has)": "In at 2.12 Å (5 O), In at 2.20 Å (6 O)", "Bader_charge_e": -0.69}, {"atom": "O", "its_metals_(and_how_many_O_each_has)": "Zn at 2.03 Å (5 O), In at 2.19 Å (6 O), In at 2.27 Å (6 O)", "Bader_charge_e": -0.72}], "from_the_chosen_site_Å": 2.85, "film's_change": {"furthest_move": "O by 0.61 Å", "move_over_0.5_Å": "2 O", "bonds_broken": "1 In–O", "bonds_made": "1 Zn–O"}, "atoms_within_3.5_Å_xyz": "O -0.61 0.25 -0.35; O 0.61 -0.25 0.35; In -0.10 1.74 1.18; Zn 0.48 -2.27 0.52; In 2.12 0.28 -1.15; In -2.46 -0.66 0.15; O 1.25 2.28 -0.68; O 0.76 -0.37 -2.72; O -1.45 -1.98 1.53; O -0.79 -2.62 -0.99; O -1.06 0.69 2.81; O -1.37 2.79 -0.04; Ga -0.32 2.85 -1.58; O 1.43 -2.00 2.18; O -2.71 -0.50 -2.09", "its_own_atoms'_wavenumbers_cm⁻¹": [863, 492, 427, 362, 303, 227], "formation_energy_eV": {"r²SCAN": 0.97, "HSE06": 1.07, "DD-PBE0": 1.05, "HISS": 0.87, "HSE06, relaxed": 1.08}, "to_add_for_a_free_energy_eV": {"against": "0.2 bar of O₂"}}, {"charge": "−1", "starting_structures": "8, of which 1 trapped their charge on other atoms", "its_anions": [{"atom": "O", "its_metals_(and_how_many_O_each_has)": "Zn at 1.94 Å (4 O), Zn at 2.11 Å (5 O), In at 2.26 Å (6 O)", "Bader_charge_e": -0.96, "spin": 0.56}], "atoms_with_at_least_0.1_of_the_hole's_spin": [{"atom": "O", "its_metals_(and_how_many_O_each_has)": "Zn at 1.94 Å (4 O), Zn at 2.11 Å (5 O), In at 2.26 Å (6 O)", "Bader_charge_e": -0.96, "spin": 0.56, "is_the_defect's_own_atom": true}, {"atom": "O", "its_metals_(and_how_many_O_each_has)": "Ga at 1.87 Å (4 O), Zn at 1.99 Å (4 O), In at 2.23 Å (6 O)", "Bader_charge_e": -1.17, "spin": 0.23, "from_the_first_Å": 2.37, "is_the_defect's_own_atom": false}, {"atom": "O", "its_metals_(and_how_many_O_each_has)": "In at 2.04 Å (6 O), In at 2.08 Å (5 O), Zn at 2.09 Å (5 O), In at 2.50 Å (6 O)", "Bader_charge_e": -1.24, "spin": 0.11, "from_the_first_Å": 2.52, "is_the_defect's_own_atom": false}], "from_the_chosen_site_Å": 4.75, "film's_change": {"furthest_move": "O by 0.45 Å", "bonds_made": "1 In–O"}, "atoms_within_3.5_Å_xyz": "O 0.00 0.00 0.00; Zn 0.35 -0.88 1.69; Zn 0.54 1.85 0.87; In -2.21 0.41 -0.27; O 1.55 -1.11 -1.41; O -1.51 1.61 1.22; In -0.37 -0.87 -2.52; O -1.12 1.21 -2.16; Ga 2.54 0.44 -1.10; O 1.28 0.83 2.36; O 1.84 2.14 -0.77; O -2.26 -1.33 -1.42; O 1.82 -2.07 1.62; Zn 0.19 2.67 -1.88; O -0.90 -3.11 0.70; O -1.13 -1.06 2.93; Zn 2.39 -2.40 -0.16", "formation_energy_eV": {"r²SCAN": 0.1, "HSE06": 0.41, "DD-PBE0": 0.06, "HISS": -0.03, "HSE06, relaxed": 0.37}, "of_which_the_images'_correction_in_r²SCAN_eV": 0.1, "the_hole_as_it_relaxed_in_HSE06_directly,_with_that_method's_lengths_and_spins": {"its_anions": [{"atom": "O", "its_metals_(and_how_many_O_each_has)": "Zn at 1.95 Å (4 O), Zn at 2.21 Å (5 O), In at 2.28 Å (6 O)", "spin": 0.67}], "atoms_with_at_least_0.1_of_the_hole's_spin": [{"atom": "O", "its_metals_(and_how_many_O_each_has)": "Zn at 1.95 Å (4 O), Zn at 2.21 Å (5 O), In at 2.28 Å (6 O)", "spin": 0.67, "is_the_defect's_own_atom": true}, {"atom": "O", "its_metals_(and_how_many_O_each_has)": "Ga at 1.86 Å (4 O), Zn at 1.99 Å (4 O), In at 2.22 Å (6 O)", "spin": 0.19, "from_the_first_Å": 2.35, "is_the_defect's_own_atom": false}], "from_the_chosen_site_Å": 4.74, "from_the_other_charges'_forms_Å": {"0": 2.9, "−2": 0.2}, "film's_change": {"furthest_move": "O by 0.41 Å"}, "formation_energy_eV": {"HSE06, relaxed": 0.37}}}, {"charge": "−2", "starting_structures": "39", "it_is": "an oxide ion", "its_anions": [{"atom": "O", "its_metals_(and_how_many_O_each_has)": "Zn at 1.95 Å (4 O), Zn at 2.16 Å (5 O), In at 2.18 Å (6 O), In at 2.30 Å (7 O)", "Bader_charge_e": -1.29}], "from_the_chosen_site_Å": 4.51, "film's_change": {"furthest_move": "O by 0.91 Å", "move_over_0.5_Å": "2 O", "bonds_made": "1 In–O"}, "atoms_within_3.5_Å_xyz": "O 0.00 0.00 0.00; Zn 0.36 -0.83 1.73; Zn 0.53 1.85 1.00; In -2.12 0.52 -0.08; In -0.21 -0.73 -2.17; O -1.06 1.35 -2.01; O -1.52 1.72 1.47; O 1.95 -1.15 -1.52; Ga 2.64 0.49 -0.94; O -2.28 -1.22 -1.25; O 1.31 0.89 2.50; O 1.91 2.19 -0.60; Zn 0.27 2.75 -1.68; O 1.91 -1.97 1.74; O -0.85 -3.01 0.88; O -1.06 -0.96 3.08; Zn 2.48 -2.33 -0.05", "its_own_atoms'_wavenumbers_cm⁻¹": [508, 409, 310], "highest_filled_Kohn–Sham_level,_where_it's_over_the_valence_edge_and_lies_at_the_defect,_from_the_conduction_edge_eV": {"r²SCAN": -0.74, "HSE06": -1.73, "DD-PBE0": -2.51, "HISS": -2.61}, "formation_energy_eV": {"r²SCAN": -0.4, "HSE06": -0.42, "DD-PBE0": -1.11, "HISS": -1.25, "HSE06, relaxed": -0.5}, "of_which_the_images'_correction_in_r²SCAN_eV": 0.41, "to_add_for_a_free_energy_eV": {"against": "0.2 bar of O₂"}}], "between_the_charges'_forms_in_r²SCAN_Å": {"0 and −1": 3.0, "0 and −2": 2.8, "−1 and −2": 0.2}, "levels_from_the_conduction_edge_eV": {"(0/−2)": {"r²SCAN": -0.68, "HSE06": -0.74, "DD-PBE0": -1.08, "HISS": -1.06, "HSE06, relaxed": -0.79}, "(0/−1)": {"r²SCAN": -0.87, "HSE06": -0.66, "DD-PBE0": -0.99, "HISS": -0.91, "HSE06, relaxed": -0.71}, "(−1/−2)": {"r²SCAN": -0.5, "HSE06": -0.83, "DD-PBE0": -1.17, "HISS": -1.21, "HSE06, relaxed": -0.86}}, "those_levels_over_the_valence_edge_eV": {"(0/−2)": {"r²SCAN": 0.49, "HSE06": 1.49, "DD-PBE0": 1.94, "HISS": 2.12, "HSE06, relaxed": 1.4}, "(0/−1)": {"r²SCAN": 0.3, "HSE06": 1.57, "DD-PBE0": 2.02, "HISS": 2.27, "HSE06, relaxed": 1.48}, "(−1/−2)": {"r²SCAN": 0.68, "HSE06": 1.4, "DD-PBE0": 1.85, "HISS": 1.97, "HSE06, relaxed": 1.33}}, "correlation_energy_U,_the_second_electron's_level_less_the_first's_eV": {"r²SCAN": 0.37, "HSE06": -0.16, "DD-PBE0": -0.17, "HISS": -0.31, "HSE06, relaxed": -0.15}, "stablest_of_these_charges_at_the_conduction_edge,_before_any_hop": {"r²SCAN": "−2", "HSE06": "−2", "DD-PBE0": "−2", "HISS": "−2", "HSE06, relaxed": "−2"}, "those_methods_agree_on_it": true, "note_on_the_runs": "A run of rough relaxations has up to four, with the time of all and the steps of the longest.", "run_times": ["rough r²SCAN relaxations of a search, in our DFT code, 35 runs (168 to 169 atoms): 92 to 1,710 s each on 4 vCPUs (AMD EPYC, Intel Xeon).", "relaxations with a learned potential, and not DFT, 2 runs (169 atoms): 7 to 8 s each on one shared H100.", "r²SCAN relaxation and single point, in our DFT code, 3 runs (169 atoms): 272 to 537 s each on 8 vCPUs (AMD EPYC, Intel Xeon).", "single points in HSE06, DD-PBE0, HISS, with the search for lower states, in our DFT code, 3 runs (169 atoms): 39 to 105 s each on one H100.", "HSE06 relaxation and single point, in our DFT code, 4 runs (169 atoms): 24 to 59 s each on one H100.", "r²SCAN force constants by finite differences, in our DFT code, 3 runs (168 to 169 atoms): 172 to 423 s each on 8 vCPUs (AMD EPYC).", "the molecule O₂ in each method, in our DFT code (2 atoms): 46 s on one H200.", "rough r²SCAN relaxations of a search, in our DFT code (168 atoms): 68 s on 8 vCPUs (AMD EPYC).", "r²SCAN relaxation and single point, in our DFT code (168 atoms): 12 s on one H200.", "single points in HSE06, DD-PBE0, HISS, with the search for lower states, in our DFT code (168 atoms): 41 s on one H200.", "HSE06 relaxation and single point, in our DFT code (168 atoms): 31 s on one H200.", "single points in r²SCAN, HSE06, DD-PBE0, HISS, with the search for lower states, in our DFT code (168 atoms): 132 s on one H200.", "single points in HSE06, with the search for lower states, in our DFT code (168 atoms): 43 s on one H200."]}